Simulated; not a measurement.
{"material": "AuSn₄ with Co on 2 of 4 Au sites", "family": "alloyed compounds of solder joints and wire bonds", "design": {"compound": "AuSn4", "pad_additive": "Co", "pad_percent": 50, "solder_additive": "none", "solder_percent": 50}, "formula": "AuCoSn8", "started_from": "a measured structure of the plain compound (Journal of the Less Common Metals, 1984; Crystallography Open Database 1510307)", "space_group_of_that_start": "Aea2", "method": "r²SCAN, at 0 K, with the cell and atoms relaxed and without spin–orbit coupling", "check_against_measurements": {"summary": "For plain compounds the change of volume passed its check against diffraction, where differences between two missed by 1.6 percentage points (root mean square, 106 crystals), or 2.1 for those of Fe and Co (19). So did an additive's effect on it in alloys without Fe or Co, missing by 0.8 in 10 series. The heat was compared with calorimetry on 52 crystals, and on 11 additions, whose effects it missed by 3.7 kJ for each mole of atoms, against a bar of 2.5, and the energy above rivals is unchecked.", "properties": {"change of volume": {"bar": "missed, with an error in an additive's effect of 1.01 percentage points in alloys with Fe or Co, the only ones that missed, against a bar of 1 and 1.7 for predicting no change", "least_change_taken_as_resolved": "2.2 percentage points"}, "heat of reaction": {"bar": "missed, with an error in a change of 11 kJ for each mole of atoms, against a bar of 8 and 27 for predicting no change", "least_change_taken_as_resolved": "11.1 kJ/mol of atoms"}}}, "warnings": "The compound is in the lowest of the ordered structures that were tried, which isn't always the one that is known, and it may form only when hot or under pressure. Most measured compounds of Cu, Ni, Fe and Co give out more heat than is calculated, so a positive heat needn't mean that one doesn't form. The rivals are the elements and a list of binary compounds, calculated in the same way, with no solid solutions or ternary compounds. Phonons aren't tested.", "volume_change_on_forming_from_the_solid_elements_percent": -4.66, "heat_of_formation_kJ_per_mole_of_atoms": -5.04, "energy_above_its_rivals_kJ_per_mole_of_atoms": 0.15, "rivals_lowest_mixture_by_shares_of_the_atoms": {"Sn": 0.5, "AuSn2": 0.3, "CoSn": 0.2}, "largest_move_of_an_atom_on_relaxing_angstrom": 0.2, "largest_strain_of_the_cells_shape_percent": 0.8, "passes_the_test_of_stability": true, "test_of_stability": "On relaxing, no atom moves by over 0.6 Å and the cell's shape strains by at most 12%. The crystal also lies at most 5 kJ for each mole of atoms above its rivals, or, if the compound without additives already lies above its own rivals, at most 5 kJ more than that.", "volume_cubic_angstrom_per_atom": 23.708, "density_g_per_cm3": 8.444, "structure_before_relaxing": {"cell_angstrom": [[3.2114, -5.7698, 0.0], [3.2114, 5.7698, 0.0], [0.0, 0.0, 6.4189]], "symbols": ["Au", "Co", "Sn", "Sn", "Sn", "Sn", "Sn", "Sn", "Sn", "Sn"], "fractional_positions": [[-0.0, 0.0, 0.0], [0.5, 0.5, 0.5], [0.5397, 0.7813, 0.8361], [0.2187, 0.4603, 0.1639], [0.0397, 0.2813, 0.6639], [0.7187, 0.9603, 0.3361], [0.4767, 0.1949, 0.8312], [0.8051, 0.5233, 0.1688], [0.9767, 0.6949, 0.6688], [0.3051, 0.0233, 0.3312]]}, "structure_after_relaxing": {"cell_angstrom": [[3.2271, -5.7152, -0.0], [3.2271, 5.7152, -0.0], [-0.0, -0.0, 6.4271]], "symbols": ["Au", "Co", "Sn", "Sn", "Sn", "Sn", "Sn", "Sn", "Sn", "Sn"], "fractional_positions": [[0.00804, -0.00804, -0.0], [0.50804, 0.49196, 0.5], [0.53454, 0.77301, 0.81942], [0.22699, 0.46546, 0.18058], [0.0691, 0.29723, 0.65338], [0.70277, 0.9309, 0.34662], [0.48155, 0.2109, 0.81941], [0.7891, 0.51845, 0.18059], [0.94698, 0.68669, 0.65339], [0.31331, 0.05302, 0.34661]]}, "additives_sites": "One ordered arrangement, the lowest that the learned potential PET-MAD found on relaxing candidates. It also gave the starting volume.", "moments_from_a_parallel_start_bohr_magnetons": [-0.0, 0.4, -0.0, -0.0, -0.0, -0.0, -0.0, -0.0, -0.0, -0.0], "unused_percentage": "Where the design's additive is \"none\", nothing is added, and the percentage beside it has no effect.", "run_times": ["search of arrangements with the learned potential PET-MAD (20 atoms): 26 s on 16 vCPUs (Intel Xeon).", "r²SCAN relaxation of the cell, 2 runs (10 atoms): 326 to 1,034 s each on 16 vCPUs (AMD EPYC)."]}